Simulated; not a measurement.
{"material": "amorphous SiO₂/largely crystalline HfO₂ with an oxide layer of 50% Ce and 50% Te", "family": "dipole layers between amorphous silica and largely crystalline hafnia", "design": {"dopant": "Ce", "codopant": "Te", "share": 50}, "added_cations_1e14_per_cm2": {"Ce": 3.63, "Te": 3.63}, "method": "Learned potentials made this structure. NEP89 quenched the two films, and PET-MAD relaxed them, and then, with every mass set to 25 u, melted the middle of the stack at 5000 K, held it at 3200 K for 4.5 ps, cooled it to 1400 K in 9 ps and then to 100 K, and relaxed it. r²SCAN at 500 eV (PAW, Γ point, dipole correction) then relaxed it for up to 12 steps, towards 0.12 eV/Å. Atoms tagged 0 stayed where the potentials put them, and those tagged 2 moved as one body. The undoped stacks' and crystalline oxides' values were calculated beforehand in the DFT code, with the same PAW files. A threshold shift is the vacuum step of a blank, which is the same stack with a layer of HfO₂, less this stack's.", "check_against_measurements": "This method missed its check: for six elements, differences between mean shifts were 0.32 V off, where 0.25 was allowed and predicting no change gives 0.44. That supports a large change's direction, and not its size. The other quantities are unchecked. No measured shift was compared for Ce. No measured shift was compared for Te.", "limits": "There is no silicon channel, gate metal or fixed charge, and the layer was put at the interface by hand. The potentials have no explicit long-range electrostatics. PET-MAD's energies favour large dipoles more than r²SCAN's do, so it probably exaggerates differences between layers. The slab's free faces can set its gap. The melt's height is fixed by an assumed volume for each oxide, which the added thickness mostly repeats.", "note": "This is one small glass. Its step scatters from glass to glass by 0.6 to 1.2 V, depending on the layer, so only the mean of many is a prediction. A state's shares are as the DFT code divides it among the atoms, and another division would give other shares.", "zero_of_the_shifts": "The blank only adds HfO₂ to HfO₂, which should shift nothing, yet its vacuum step lies 0.26 ± 0.05 V from that of the stack with no layer, for an unknown cause. So the zero of these shifts is unsure by about that much, and those from the blank were mostly more negative than the measured ones.", "threshold_shift_of_all_cells_V": {"mean": -0.607, "standard_error": 0.07, "cells": 121, "mean_from_the_stack_with_no_layer": -0.352}, "r2SCAN": {"vacuum_step_hafnia_less_silica_eV": -1.622, "slab_gap_eV": 1.714, "highest_filled_state_shares": {"O": 0.95, "Si": 0.0, "Hf": 0.03, "Ce": 0.01, "Te": 0.01}, "lowest_empty_state_shares": {"O": 0.05, "Si": 0.0, "Hf": 0.0, "Ce": 0.94, "Te": 0.0}, "threshold_shift_V": 0.204, "largest_force_left_eV_per_angstrom": 0.081, "dopants": {"Ce": {"effective_coordination_number": 5.35, "oxygen_bond_angstrom": 2.246, "share_of_its_oxygens_on_Si": 0.48, "share_of_its_oxygens_on_Hf": 0.43}, "Te": {"effective_coordination_number": 3.02, "oxygen_bond_angstrom": 1.886, "share_of_its_oxygens_on_Si": 0.38, "share_of_its_oxygens_on_Hf": 0.38}}, "Si_O_Si_bridges": 39, "oxygens_on_one_Si": 18, "O_O_bonds": 0}, "structure_from_the_learned_potentials": {"cell_angstrom": [10.5, 10.5, 30.0], "elements": "O O O O O O Si O O O O O Si Si O O Si O O Si O O Si Si O O O Si O Si Si O O O O O Si O O O Si O O Si Si Si O Si Si Si Si Si O O Si Si O O O O O Si O O Si O O O O O O O Hf O Hf Hf O Hf Hf Hf O Hf O O O O O O O Hf Hf O Hf Hf O O O O Hf O O O Hf O O O O Hf O O O O O Hf O O O Hf Hf Hf O Hf O O O Hf Hf O O O O O O O O O O Hf Hf O O O Hf O O O O O O Ce O O O Te Te O Te Ce O O Ce O O O O Te O Ce", "tags": "110111010000111101000011111101010110011010100010111110011111100110000001211121212222122121212111212211212112111221112111122221221122122221211122111111111111111111111111", "positions_angstrom": [[8.021, 0.105, 11.247], [3.565, 10.143, 15.766], [5.738, 10.232, 6.352], [5.301, 3.577, 13.52], [7.802, 2.798, 14.448], [3.826, 2.396, 15.965], [6.43, 6.566, 7.58], [7.922, 4.516, 12.56], [1.25, 0.537, 7.465], [0.655, 1.933, 5.345], [3.642, 8.702, 6.79], [6.142, 5.999, 9.102], [8.988, 1.776, 15.018], [4.688, 6.088, 9.807], [10.046, 1.322, 9.111], [4.354, 9.033, 11.843], [0.728, 7.141, 7.981], [3.762, 4.803, 9.525], [9.621, 7.134, 5.434], [8.644, 1.46, 8.319], [10.139, 5.967, 7.738], [3.02, 0.403, 5.672], [6.947, 3.353, 13.143], [3.869, 2.782, 13.044], [9.466, 6.543, 12.63], [7.03, 8.12, 11.605], [0.958, 8.165, 12.304], [9.515, 4.946, 12.522], [0.461, 9.756, 5.239], [10.208, 7.836, 13.266], [0.999, 1.764, 8.502], [5.862, 0.841, 15.398], [2.16, 6.698, 7.329], [0.761, 7.274, 9.593], [6.872, 2.24, 12.014], [4.944, 6.432, 6.866], [1.363, 0.512, 5.848], [7.703, 2.17, 9.472], [0.012, 7.701, 14.848], [7.773, 0.113, 8.093], [0.855, 3.316, 14.275], [8.379, 9.39, 5.923], [10.424, 1.948, 14.228], [7.14, 9.61, 6.98], [4.124, 10.233, 6.729], [3.674, 7.267, 7.501], [3.725, 2.748, 11.47], [10.28, 2.947, 6.329], [1.654, 7.76, 10.884], [7.403, 8.965, 17.616], [6.92, 10.171, 15.038], [7.061, 1.325, 10.704], [2.027, 2.039, 9.681], [0.056, 8.493, 7.386], [9.87, 8.713, 5.933], [4.255, 0.983, 15.246], [3.907, 1.286, 13.684], [2.258, 9.186, 10.353], [5.64, 0.682, 10.373], [7.042, 7.849, 18.793], [8.417, 0.274, 14.99], [9.252, 5.818, 6.382], [8.962, 2.128, 6.867], [5.043, 6.24, 11.392], [7.799, 9.404, 12.282], [9.746, 4.379, 5.738], [3.961, 7.389, 9.096], [6.796, 8.162, 7.643], [7.65, 5.815, 6.788], [4.055, 0.388, 8.223], [0.745, 3.134, 7.645], [2.306, 3.4, 13.447], [5.279, 6.992, 23.23], [8.876, 4.747, 21.047], [5.247, 0.923, 19.413], [8.959, 6.076, 19.439], [5.278, 3.108, 24.704], [7.035, 8.733, 20.686], [3.528, 4.404, 24.334], [1.752, 0.861, 19.362], [1.779, 3.109, 24.706], [7.03, 9.656, 24.331], [0.029, 0.626, 22.945], [7.028, 3.155, 22.749], [8.704, 7.394, 21.052], [5.281, 8.361, 24.702], [5.278, 0.301, 24.756], [5.17, 6.46, 17.284], [3.527, 3.154, 22.749], [1.835, 6.124, 19.376], [3.529, 9.655, 24.331], [10.491, 7.581, 19.168], [7.026, 4.405, 24.334], [0.082, 3.555, 20.682], [5.294, 9.829, 20.686], [1.844, 9.824, 20.772], [3.529, 0.627, 22.942], [8.633, 3.597, 18.712], [8.777, 6.991, 23.232], [0.032, 8.405, 22.745], [3.572, 10.062, 18.683], [8.838, 2.157, 21.014], [0.029, 9.652, 24.333], [8.582, 9.924, 20.652], [3.53, 5.877, 22.945], [3.517, 7.531, 19.088], [5.088, 1.92, 21.146], [1.778, 6.991, 23.229], [1.843, 1.999, 21.1], [9.17, 9.056, 12.998], [6.705, 8.963, 16.113], [8.779, 8.36, 24.703], [8.778, 0.302, 24.761], [7.216, 3.632, 20.584], [1.862, 4.571, 20.954], [6.753, 2.172, 19.217], [0.03, 3.152, 22.752], [0.01, 7.646, 16.863], [10.404, 8.914, 20.638], [3.556, 3.47, 20.685], [1.422, 9.182, 17.21], [5.28, 1.742, 23.231], [3.53, 8.404, 22.747], [1.778, 5.55, 24.757], [5.278, 5.551, 24.758], [5.188, 6.062, 19.339], [1.779, 1.741, 23.233], [8.78, 3.11, 24.706], [1.214, 3.63, 15.812], [5.324, 4.503, 20.796], [8.775, 5.551, 24.76], [7.027, 5.877, 22.944], [1.862, 7.3, 21.091], [7.032, 8.406, 22.746], [1.778, 8.359, 24.7], [7.031, 0.629, 22.944], [1.78, 0.3, 24.759], [3.503, 8.708, 20.698], [0.028, 4.405, 24.336], [0.017, 10.371, 19.196], [5.3, 7.279, 21.025], [7.053, 5.324, 19.234], [8.781, 1.742, 23.235], [0.026, 5.877, 22.946], [8.977, 9.023, 17.355], [1.769, 1.282, 17.263], [1.62, 6.535, 17.364], [9.08, 6.16, 17.308], [10.291, 4.47, 13.901], [8.873, 1.264, 18.854], [6.85, 5.532, 15.174], [0.374, 2.361, 19.087], [3.516, 4.933, 19.108], [3.224, 8.773, 17.179], [5.156, 5.19, 15.902], [0.167, 5.037, 19.239], [2.422, 2.993, 17.154], [3.618, 0.281, 10.288], [3.585, 2.127, 19.068], [5.907, 3.833, 16.992], [2.081, 4.243, 10.694], [2.37, 6.325, 11.268], [6.822, 10.313, 18.376], [10.46, 4.36, 11.342], [6.682, 9.68, 13.504], [5.386, 7.717, 12.544], [9.071, 2.202, 16.57], [8.092, 4.282, 16.8]]}, "structure_after_r2SCAN": {"cell_angstrom": [10.5, 10.5, 30.0], "elements": "O O O O O O Si O O O O O Si Si O O Si O O Si O O Si Si O O O Si O Si Si O O O O O Si O O O Si O O Si Si Si O Si Si Si Si Si O O Si Si O O O O O Si O O Si O O O O O O O Hf O Hf Hf O Hf Hf Hf O Hf O O O O O O O Hf Hf O Hf Hf O O O O Hf O O O Hf O O O O Hf O O O O O Hf O O O Hf Hf Hf O Hf O O O Hf Hf O O O O O O O O O O Hf Hf O O O Hf O O O O O O Ce O O O Te Te O Te Ce O O Ce O O O O Te O Ce", "tags": "110111010000111101000011111101010110011010100010111110011111100110000001211121212222122121212111212211212112111221112111122221221122122221211122111111111111111111111111", "positions_angstrom": [[8.069, 0.302, 11.333], [3.785, 10.631, 15.767], [5.738, 10.232, 6.352], [5.466, 3.923, 13.452], [7.965, 3.067, 14.396], [4.114, 2.882, 15.86], [6.43, 6.566, 7.58], [8.049, 4.82, 12.58], [1.25, 0.537, 7.465], [0.655, 1.933, 5.345], [3.642, 8.702, 6.79], [6.142, 5.999, 9.102], [9.168, 2.161, 15.068], [4.718, 6.141, 9.836], [10.05, 1.316, 9.112], [4.418, 9.175, 11.898], [0.728, 7.141, 7.981], [3.803, 4.849, 9.549], [9.621, 7.134, 5.434], [8.644, 1.46, 8.319], [10.139, 5.967, 7.738], [3.02, 0.403, 5.672], [7.098, 3.621, 13.106], [4.04, 3.096, 13.024], [9.605, 6.808, 12.722], [7.114, 8.33, 11.735], [1.073, 8.37, 12.25], [9.643, 5.217, 12.586], [0.461, 9.756, 5.239], [10.377, 8.107, 13.301], [0.999, 1.764, 8.502], [6.127, 1.222, 15.496], [2.16, 6.698, 7.329], [0.805, 7.293, 9.594], [6.999, 2.53, 11.96], [4.944, 6.432, 6.866], [1.363, 0.512, 5.848], [7.722, 2.236, 9.429], [0.306, 8.043, 14.861], [7.773, 0.113, 8.093], [1.059, 3.649, 14.344], [8.379, 9.39, 5.923], [10.641, 2.282, 14.338], [7.14, 9.61, 6.98], [4.124, 10.233, 6.729], [3.674, 7.267, 7.501], [3.77, 2.974, 11.474], [10.28, 2.947, 6.329], [1.726, 7.845, 10.847], [7.86, 9.446, 17.726], [7.172, 10.529, 15.14], [7.108, 1.492, 10.737], [2.028, 2.072, 9.681], [0.056, 8.493, 7.386], [9.87, 8.713, 5.933], [4.543, 1.426, 15.235], [4.206, 1.611, 13.663], [2.38, 9.215, 10.258], [5.674, 0.852, 10.474], [7.56, 8.314, 18.913], [8.663, 0.632, 15.065], [9.252, 5.818, 6.382], [8.962, 2.128, 6.867], [5.129, 6.394, 11.398], [7.891, 9.621, 12.398], [9.746, 4.379, 5.738], [3.961, 7.389, 9.096], [6.796, 8.162, 7.643], [7.65, 5.815, 6.788], [4.055, 0.388, 8.223], [0.745, 3.134, 7.645], [2.488, 3.681, 13.501], [5.777, 7.656, 23.281], [9.259, 5.334, 21.088], [5.73, 1.528, 19.457], [9.368, 6.68, 19.514], [5.776, 3.772, 24.754], [7.522, 9.388, 20.737], [4.027, 5.068, 24.384], [2.262, 1.471, 19.454], [2.277, 3.773, 24.757], [7.528, 10.319, 24.382], [0.527, 1.289, 22.996], [7.527, 3.818, 22.8], [9.185, 8.015, 21.118], [5.78, 9.024, 24.752], [5.777, 0.964, 24.806], [5.647, 6.996, 17.334], [4.025, 3.817, 22.799], [2.287, 6.701, 19.422], [4.027, 10.318, 24.382], [10.944, 8.146, 19.198], [7.525, 5.068, 24.384], [0.512, 4.165, 20.723], [5.755, 10.474, 20.771], [2.368, 10.452, 20.844], [4.027, 1.29, 22.992], [9.197, 4.089, 18.812], [9.275, 7.654, 23.282], [0.53, 9.069, 22.796], [4.046, 10.628, 18.694], [9.303, 2.734, 21.078], [0.527, 10.316, 24.383], [9.111, 10.527, 20.691], [4.028, 6.541, 22.995], [3.979, 8.097, 19.147], [5.701, 2.607, 21.163], [2.277, 7.654, 23.28], [2.354, 2.634, 21.168], [9.3, 9.299, 13.06], [7.019, 9.404, 16.313], [9.278, 9.023, 24.753], [9.277, 0.965, 24.811], [7.646, 4.146, 20.623], [2.327, 5.186, 20.98], [7.242, 2.739, 19.144], [0.528, 3.816, 22.802], [0.425, 8.09, 16.885], [10.936, 9.476, 20.674], [4.029, 4.099, 20.723], [1.843, 9.619, 17.249], [5.778, 2.405, 23.282], [4.028, 9.068, 22.797], [2.277, 6.214, 24.807], [5.777, 6.214, 24.809], [5.672, 6.648, 19.396], [2.277, 2.404, 23.284], [9.278, 3.774, 24.757], [1.456, 4.025, 15.868], [5.807, 5.154, 20.859], [9.273, 6.214, 24.81], [7.526, 6.54, 22.994], [2.304, 7.945, 21.128], [7.531, 9.069, 22.796], [2.277, 9.023, 24.751], [7.53, 1.292, 22.994], [2.278, 0.964, 24.81], [4.001, 9.305, 20.741], [0.526, 5.068, 24.386], [0.555, 10.925, 19.233], [5.802, 7.916, 21.066], [7.502, 5.765, 19.163], [9.279, 2.406, 23.285], [0.525, 6.541, 22.996], [9.414, 9.524, 17.397], [2.215, 1.804, 17.352], [2.019, 6.976, 17.403], [9.498, 6.647, 17.388], [10.471, 4.772, 13.949], [9.385, 1.779, 18.915], [7.245, 5.954, 15.28], [0.883, 2.945, 19.157], [3.996, 5.522, 19.154], [3.652, 9.33, 17.221], [5.526, 5.731, 15.97], [0.582, 5.659, 19.354], [2.799, 3.517, 17.114], [3.65, 0.41, 10.294], [4.067, 2.706, 19.144], [6.125, 4.33, 17.069], [2.099, 4.35, 10.668], [2.443, 6.429, 11.284], [7.314, 10.762, 18.572], [10.527, 4.574, 11.394], [6.848, 9.944, 13.663], [5.447, 7.854, 12.56], [9.248, 2.659, 16.605], [8.365, 4.767, 17.013]]}, "run_times": ["melt and quench of 2 cells with the learned potential PET-MAD, 64 runs (168 atoms): 3,313 to 7,117 s each on 4 vCPUs (AMD EPYC).", "r²SCAN relaxation, 127 runs (168 atoms): 425 to 18,325 s each on 16 vCPUs (AMD EPYC, Intel Xeon).", "HSE06 single point, 4 runs (168 atoms): 764 to 3,109 s each on 16 vCPUs (AMD EPYC, Intel Xeon)."]}